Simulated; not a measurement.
{"formula": "La3Ga5SiO14", "space_group": "P3", "property": "lattice thermal conductivity", "of": {"temperature_K": 300}, "method": {"name": "the phonons' Boltzmann equation with three-phonon, four-phonon and isotope scattering, and wave-like tunnelling between branches, on forces from r²SCAN", "program": "The DFT code, phono3py 4.13 and FourPhonon 1.3, with our own scripts for the force constants", "known_error": "In our tests near 300 K, some in PBEsol, crystals that were too anharmonic for this method or had imaginary modes came out at 0.3 to 4 times the measured value."}, "notes": ["The crystal is taken as perfectly ordered, and any mixing of its elements on one kind of site, as in a solid solution, would usually lower the conductivity, and greatly if their masses differ widely.", "An element's sites are numbered in the order in which the structure lists them.", "Wavevectors q are in the reciprocal axes of the conventional cell.", "The remaining notes are on the crystal's structure and ground state.", "The gap in r²SCAN is typically 20 to 30% too narrow, by our tests."], "caution": "Some of these results are doubtful; see the notes after them.", "structure": {"cell": {"a": 8.182, "c": 5.086}, "sites": [["La", "3d", 0.329, 0.0819, 0], ["Ga", "1a", 0, 0, 0.4862], ["Ga", "1b", "1/3", "2/3", 1.0194], ["Ga", "3d", 0.098, 0.6648, 0.5038], ["Si", "1c", "2/3", "1/3", 0.5542], ["O", "1a", 0, 0, 0.8424], ["O", "1c", "2/3", "1/3", 0.2372], ["O", "3d", -0.0067, 0.7928, 0.3346], ["O", "3d", 0.121, 0.5078, 0.2707], ["O", "3d", 0.2122, 0.4378, 0.7992], ["O", "3d", 0.5137, 0.3811, 0.6917]], "relaxed_in": "r²SCAN", "starting_structure": "a calculated one from the Materials Project"}, "values": {"conductivity_W_per_m_K": null}, "ground_state": {"method": "r²SCAN", "program": "dft", "energy_above_hull_meV_per_atom": 1, "magnetic_order": "none"}, "notes_on_the_results": {"notes": ["The conductivity isn't settled, since the calculation gives its phonons a mean width of 8.5% of their frequencies, which is too wide for the method, whose limit is 8%. That width may be the method's error, since the crystal has stiff bonds, with phonons up to 987 cm⁻¹, and where such bonds swing, as in a molecular ion, this method can overstate four-phonon scattering. Without four-phonon scattering, whose calculated rates are unsure once they are so high, the mean width would be 4.3%. The fitted force constants give no imaginary phonon.", "The solution itself came to 1.04 W/(m K), as a mean over directions. That and the figures below may be far off, and count as no values. In our tests, crystals that were too anharmonic mostly came out at 0.4 to 0.9 times their measured conductivities, but CuI at 4 times. The force constants were fitted to the forces in 92 randomly displaced supercells, with Born charges found by perturbation theory with r²SCAN.", "By direction, the solution came to 0.93 W/(m K) in the plane of a and b, and 1.28 along c.", "The heat capacity is 2.44 MJ/(m³ K). In displacements as large as classical thermal motion's, the cubic forces are 16% of the harmonic ones. The strongest bonds set that figure, which says little of a loosely held atom. Over all the modes, most of which carry little heat, the phonons' widths are on average 8.5% of their frequencies, and would be 4.3% without four-phonon scattering. Four-phonon collisions make 43% of the scattering of those that carry the heat.", "Half of the heat is carried by phonons below 93 cm⁻¹, and nine tenths below 366, in a spectrum that reaches 987 and whose widest gap runs from 755 to 854. Half is carried by free paths of over 0.70 nm, in modes that hold 5.5% of the heat capacity. Half is carried by phonons that are faster than 1.4 km/s, and half by those that live longer than 0.54 ps. These medians follow whichever modes still carry the heat, so more scattering can raise them.", "By frequency, in steps of 100 cm⁻¹ from zero, the shares of the heat are 52, 22, 12, 6, 2 and 3%, with 3% above 600. By branch, counted from the lowest at each wavevector, the first 6 carry 13, 20, 10, 3, 1 and 1%, and the other 63 together 51%.", "These are the 8 modes with the largest shares of the heat on this mesh of 225 wavevectors, each with its number of equivalent wavevectors, its frequency, speed and lifetime, and their joint share: branch 2 at q = (0, 1/5, 1/9), ×6, 36 cm⁻¹, 2.6 km/s, 3.8 ps, 4.7%; branch 2 at q = (0, 0, 1/9), ×2, 22 cm⁻¹, 2.8 km/s, 8.8 ps, 4.1%; branch 2 at q = (1/5, 0, 1/9), ×6, 36 cm⁻¹, 2.7 km/s, 2.7 ps, 3.6%; branch 1 at q = (0, 1/5, 1/9), ×6, 33 cm⁻¹, 2.9 km/s, 2.2 ps, 3.5%; branch 3 at q = (0, 0, 1/9), ×2, 48 cm⁻¹, 6.3 km/s, 1.2 ps, 3.0%; branch 1 at q = (1/5, 0, 0), ×6, 20 cm⁻¹, 2.6 km/s, 1.5 ps, 2.4%; branch 1 at q = (0, 0, 1/9), ×2, 20 cm⁻¹, 2.7 km/s, 4.6 ps, 2.1%; branch 2 at q = (1/5, 0, 0), ×6, 25 cm⁻¹, 2.2 km/s, 1.5 ps, 1.8%. The modes nearest Γ also stand for the longer waves that the mesh misses, so their shares, and those of the lowest frequencies, depend on the mesh. The four-phonon rates are sampled at random, so the lifetime and share of a mode that is scattered mostly that way can be far off.", "It would be 50% higher without four-phonon scattering, the same with one isotope of each element, and the same by relaxation times, which treat every collision as resisting the flow. Tunnelling between modes gives 70% of it, or 0.73 W/(m K), which is left out of the shares of the heat above. Our own correction for the longest sound waves, which phono3py's mesh samples poorly, gives 3% of the conductivity. In grains of 100 nm, whose walls scatter every phonon, it is 1.03 W/(m K), or 99% as much. That includes 0.73 W/(m K) of tunnelling, which was calculated again with the walls' scattering added to the modes' widths. Of the heat in those grains, tunnelling aside, half is carried below 99 cm⁻¹ and nine tenths below 372, and the lowest three branches carry 41%. With tunnelling, the conductivity within such a grain is 0.92 W/(m K) along a, 0.92 along b and 1.25 along c. Tunnelling isn't calculated again for the mean values without four-phonon scattering and with one isotope of each element, but is held at 0.73 W/(m K).", "By the fitted force constants, the lowest optical mode at Γ is 60 cm⁻¹, with 70% of its kinetic energy on O (26% on O4 and 18% on O5), 18% on La and 12% on Ga; and the lowest mode of the waves that double the cell, at M, is 17 cm⁻¹, with 43% of its kinetic energy on O (19% on O4 and 12% on O5), 31% on Ga (21% on Ga3) and 24% on La. Under 40 cm⁻¹ the fit can be off by tens of cm⁻¹, and can hide a weak instability. A mode can be low because its atoms are heavy, so these shares needn't show which atom is held most loosely.", "At 300 K its phonons are strongly damped. Heat then also shifts their frequencies, which is left out, and can change the value by a third or more. The widths and the four-phonon share may be too high, and the conductivity too low, since the crystal has stiff bonds, with phonons up to 987 cm⁻¹, and where such bonds swing, as in a molecular ion, this method can overstate four-phonon scattering.", "A separate calculation of its harmonic spectrum, by frozen waves, found no imaginary mode at its own wavevectors."]}, "run_times": {"this_property": ["Drawing of randomly displaced supercells: 3 s on 4 vCPUs (AMD EPYC).", "r²SCAN single point, 84 runs: from 9 s (92 atoms, 4 k-points) to 38 s (115 atoms, 2×2×2 k-mesh) on 16 vCPUs (AMD EPYC), summing to 22 min.", "r²SCAN single point, 12 runs: from 22 s to 26 s (both of those: 69 atoms, 4 k-points) on 4 vCPUs (AMD EPYC), summing to 4.7 min.", "r²SCAN DFPT permittivity and Born charges with their ground state (23 atoms, 36 k-points, further k-points of its own for the field's response): 42 s on 4 vCPUs (AMD EPYC).", "phono3py and FourPhonon, phonon Boltzmann transport with three-phonon scattering and randomly sampled four-phonon processes, after a fit of force constants to given forces (23 atoms, 225 three-phonon q-points): 8.7 min on 16 vCPUs (AMD EPYC).", "Together these used 8.5 vCPU-hours."]}}